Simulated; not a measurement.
{"material": "amorphous SiO₂/largely crystalline HfO₂ with an oxide layer of 50% Ge and 50% In", "family": "dipole layers between amorphous silica and largely crystalline hafnia", "design": {"dopant": "In", "codopant": "Ge", "share": 50}, "added_cations_1e14_per_cm2": {"Ge": 3.63, "In": 3.63}, "method": "Learned potentials made this structure. NEP89 quenched the two films, and PET-MAD relaxed them, and then, with every mass set to 25 u, melted the middle of the stack at 5000 K, held it at 3200 K for 4.5 ps, cooled it to 1400 K in 9 ps and then to 100 K, and relaxed it. r²SCAN at 500 eV (PAW, Γ point, dipole correction) then relaxed it for up to 12 steps, towards 0.12 eV/Å. Atoms tagged 0 stayed where the potentials put them, and those tagged 2 moved as one body. The undoped stacks' and crystalline oxides' values were calculated beforehand in the DFT code, with the same PAW files. A threshold shift is the vacuum step of a blank, which is the same stack with a layer of HfO₂, less this stack's.", "check_against_measurements": "This method missed its check: for six elements, differences between mean shifts were 0.32 V off, where 0.25 was allowed and predicting no change gives 0.44. That supports a large change's direction, and not its size. The other quantities are unchecked. No measured shift was compared for Ge. No measured shift was compared for In.", "limits": "There is no silicon channel, gate metal or fixed charge, and the layer was put at the interface by hand. The potentials have no explicit long-range electrostatics. PET-MAD's energies favour large dipoles more than r²SCAN's do, so it probably exaggerates differences between layers. The slab's free faces can set its gap. The melt's height is fixed by an assumed volume for each oxide, which the added thickness mostly repeats.", "note": "This is one small glass. Its step scatters from glass to glass by 0.6 to 1.2 V, depending on the layer, so only the mean of many is a prediction. A state's shares are as the DFT code divides it among the atoms, and another division would give other shares.", "zero_of_the_shifts": "The blank only adds HfO₂ to HfO₂, which should shift nothing, yet its vacuum step lies 0.26 ± 0.05 V from that of the stack with no layer, for an unknown cause. So the zero of these shifts is unsure by about that much, and those from the blank were mostly more negative than the measured ones. This layer's mean shift is negative from the blank and positive from the stack with no layer, so the calculation doesn't show which way it moves a threshold.", "threshold_shift_of_all_cells_V": {"mean": -0.031, "standard_error": 0.067, "cells": 126, "mean_from_the_stack_with_no_layer": 0.234}, "r2SCAN": {"vacuum_step_hafnia_less_silica_eV": -1.555, "slab_gap_eV": 3.404, "highest_filled_state_shares": {"O": 0.95, "Si": 0.0, "Hf": 0.03, "Ge": 0.0, "In": 0.02}, "lowest_empty_state_shares": {"O": 0.58, "Si": 0.01, "Hf": 0.06, "Ge": 0.05, "In": 0.29}, "threshold_shift_V": 0.529, "largest_force_left_eV_per_angstrom": 0.083, "dopants": {"Ge": {"effective_coordination_number": 4.08, "oxygen_bond_angstrom": 1.767, "share_of_its_oxygens_on_Si": 0.27, "share_of_its_oxygens_on_Hf": 0.53}, "In": {"effective_coordination_number": 5.39, "oxygen_bond_angstrom": 2.16, "share_of_its_oxygens_on_Si": 0.12, "share_of_its_oxygens_on_Hf": 0.81}}, "Si_O_Si_bridges": 42, "oxygens_on_one_Si": 12, "O_O_bonds": 0}, "structure_from_the_learned_potentials": {"cell_angstrom": [10.5, 10.5, 29.0], "elements": "O Si O Si O O O O O O Si O Si O O O O Si O Si O O O Si O O Si O O O O Si Si Si O O Si O Si O O O O O O O Si Si Si O Si O Si Si O Si O O O O Si O Si Si O O O O O O Si O O Hf O O O O O O O Hf O O Hf O O Hf Hf Hf Hf O O O O O Hf O O O O O Hf O Hf Hf Hf O Hf O Hf Hf O O O Hf O Hf Hf O O O O Hf O O O O O O Hf O O Hf O O Hf O O Hf Hf O O O Ge In O Ge O O O O Ge O O O O O In Ge O In O O O In", "tags": "1000110001011011010110111001100111110001110011100010011110000100000001001121121222111222111222112121122121211221121121122122122221122211211222111111111111111111111111", "positions_angstrom": [[1.288, 3.497, 10.288], [8.499, 0.38, 6.449], [6.005, 5.307, 8.041], [9.253, 5.872, 6.984], [6.763, 0.883, 12.519], [7.19, 3.602, 9.445], [2.183, 1.842, 8.23], [8.112, 10.235, 7.892], [0.698, 2.908, 6.309], [6.211, 9.141, 9.574], [9.8, 2.844, 7.156], [8.861, 5.088, 10.484], [1.029, 2.158, 9.348], [5.594, 0.103, 7.423], [0.959, 4.137, 12.996], [9.076, 0.429, 11.338], [1.512, 9.627, 7.898], [6.461, 8.22, 10.902], [10.091, 1.973, 8.493], [9.065, 6.583, 9.902], [4.673, 3.79, 10.118], [7.318, 10.379, 5.437], [6.934, 1.003, 9.818], [4.807, 4.357, 11.681], [6.881, 8.737, 12.393], [7.854, 5.862, 6.152], [1.434, 7.113, 6.135], [0.369, 9.082, 10.788], [2.986, 8.577, 9.778], [1.994, 0.681, 5.869], [9.397, 4.352, 7.523], [0.692, 7.761, 11.68], [0.135, 0.053, 11.318], [2.002, 3.695, 11.782], [0.072, 7.974, 13.154], [4.96, 7.578, 11.187], [5.011, 2.874, 6.234], [5.503, 6.865, 5.934], [4.252, 7.87, 5.942], [7.767, 7.365, 10.475], [2.288, 7.496, 11.924], [1.03, 0.974, 10.403], [9.069, 6.907, 8.247], [4.816, 9.271, 5.226], [0.013, 6.745, 10.629], [3.229, 4.814, 11.784], [4.66, 6.639, 17.525], [2.5, 8.381, 8.29], [2.096, 2.129, 6.625], [8.59, 2.023, 6.427], [3.515, 8.36, 11.285], [5.71, 4.23, 5.653], [5.738, 3.947, 8.917], [7.639, 4.164, 10.866], [6.356, 4.965, 11.541], [7.689, 1.282, 11.237], [2.1, 8.074, 19.428], [1.685, 7.072, 7.754], [0.053, 6.23, 6.016], [9.991, 10.393, 6.143], [1.025, 9.971, 6.368], [5.049, 3.688, 13.174], [6.66, 10.376, 8.604], [6.28, 5.552, 6.44], [3.852, 8.416, 7.408], [5.303, 1.534, 5.352], [3.381, 3.003, 6.2], [5.571, 2.79, 7.779], [1.128, 8.597, 5.54], [0.855, 0.075, 12.811], [5.718, 0.02, 5.799], [2.946, 6.941, 5.449], [0.685, 0.745, 15.22], [6.447, 6.448, 19.728], [6.392, 9.153, 21.954], [3.224, 2.23, 14.692], [1.209, 0.232, 20.119], [6.39, 3.906, 21.956], [8.543, 0.693, 17.357], [8.142, 3.58, 23.767], [8.142, 8.832, 23.767], [4.64, 5.021, 22.249], [4.554, 1.306, 16.804], [2.849, 10.246, 17.851], [9.877, 4.956, 19.18], [9.891, 9.154, 21.951], [1.148, 1.138, 23.714], [8.14, 10.269, 22.241], [0.035, 9.444, 14.505], [2.363, 1.374, 16.419], [2.78, 0.633, 13.256], [9.894, 1.18, 21.76], [4.642, 1.138, 23.714], [2.888, 3.907, 21.956], [0.298, 6.628, 18.14], [2.683, 2.268, 12.137], [4.642, 10.268, 22.242], [9.834, 9.411, 18.862], [1.139, 3.578, 23.774], [8.044, 0.358, 20.046], [9.014, 5.173, 17.272], [6.391, 6.43, 21.764], [2.89, 7.684, 23.346], [8.074, 5.209, 20.052], [2.89, 2.431, 23.341], [2.791, 6.312, 19.662], [9.891, 2.434, 23.342], [3.652, 9.759, 12.116], [8.093, 9.174, 17.923], [1.136, 8.831, 23.768], [1.141, 5.019, 22.249], [9.907, 1.025, 19.417], [6.259, 10.168, 17.922], [2.893, 1.184, 21.754], [9.811, 2.985, 18.996], [1.12, 9.112, 18.115], [4.637, 3.578, 23.77], [4.522, 3.651, 18.326], [6.203, 1.055, 19.552], [9.894, 3.903, 21.955], [8.134, 1.141, 23.711], [6.114, 10.224, 14.99], [1.147, 6.391, 23.718], [1.14, 10.27, 22.241], [6.467, 2.771, 18.2], [2.896, 6.434, 21.762], [2.889, 9.159, 21.959], [9.89, 6.43, 21.764], [8.143, 6.39, 23.72], [7.474, 7.988, 19.35], [3.031, 1.031, 19.577], [6.389, 1.181, 21.755], [4.642, 8.828, 23.767], [6.392, 7.682, 23.346], [1.226, 5.095, 20.096], [4.616, 5.059, 20.062], [9.891, 7.686, 23.343], [3.443, 5.539, 17.772], [4.626, 10.391, 20.106], [6.389, 2.433, 23.339], [8.143, 5.02, 22.247], [4.641, 6.388, 23.724], [4.615, 2.372, 19.868], [2.791, 2.602, 18.17], [1.193, 4.558, 14.722], [7.25, 4.291, 16.718], [7.984, 2.742, 15.592], [7.097, 10.014, 13.55], [0.964, 3.274, 15.928], [6.026, 5.672, 17.764], [0.555, 8.443, 16.238], [4.693, 7.405, 18.977], [4.118, 3.744, 14.659], [8.093, 2.817, 11.621], [8.695, 10.0, 14.271], [8.554, 7.792, 16.532], [4.643, 7.622, 16.3], [2.976, 10.226, 15.085], [4.539, 9.664, 16.459], [9.974, 6.709, 16.583], [0.104, 5.876, 15.143], [9.829, 1.977, 16.273], [0.676, 0.945, 17.74], [2.906, 5.005, 14.83], [5.172, 3.88, 16.072], [6.625, 1.321, 16.371]]}, "structure_after_r2SCAN": {"cell_angstrom": [10.5, 10.5, 29.0], "elements": "O Si O Si O O O O O O Si O Si O O O O Si O Si O O O Si O O Si O O O O Si Si Si O O Si O Si O O O O O O O Si Si Si O Si O Si Si O Si O O O O Si O Si Si O O O O O O Si O O Hf O O O O O O O Hf O O Hf O O Hf Hf Hf Hf O O O O O Hf O O O O O Hf O Hf Hf Hf O Hf O Hf Hf O O O Hf O Hf Hf O O O O Hf O O O O O O Hf O O Hf O O Hf O O Hf Hf O O O Ge In O Ge O O O O Ge O O O O O In Ge O In O O O In", "tags": "1000110001011011010110111001100111110001110011100010011110000100000001001121121222111222111222112121122121211221121121122122122221122211211222111111111111111111111111", "positions_angstrom": [[1.252, 3.426, 10.239], [8.499, 0.38, 6.449], [6.005, 5.307, 8.041], [9.253, 5.872, 6.984], [6.721, 0.736, 12.462], [7.175, 3.602, 9.479], [2.183, 1.842, 8.23], [8.112, 10.235, 7.892], [0.698, 2.908, 6.309], [6.217, 9.114, 9.543], [9.8, 2.844, 7.156], [8.821, 5.055, 10.581], [1.016, 2.09, 9.324], [5.594, 0.103, 7.423], [0.867, 3.858, 12.886], [9.052, 0.384, 11.298], [1.512, 9.627, 7.898], [6.424, 8.101, 10.798], [10.091, 1.973, 8.493], [9.068, 6.5, 9.879], [4.634, 3.775, 10.072], [7.318, 10.379, 5.437], [6.907, 1.003, 9.804], [4.743, 4.26, 11.645], [6.746, 8.543, 12.328], [7.854, 5.862, 6.152], [1.434, 7.113, 6.135], [0.243, 8.954, 10.658], [2.958, 8.596, 9.772], [1.994, 0.681, 5.869], [9.397, 4.352, 7.523], [0.671, 7.65, 11.551], [0.086, -0.07, 11.212], [1.974, 3.549, 11.712], [-0.022, 7.799, 12.994], [4.931, 7.408, 11.004], [5.011, 2.874, 6.234], [5.503, 6.865, 5.934], [4.252, 7.87, 5.942], [7.77, 7.304, 10.414], [2.266, 7.436, 11.851], [1.005, 0.858, 10.327], [9.069, 6.907, 8.247], [4.816, 9.271, 5.226], [0.074, 6.597, 10.494], [3.165, 4.707, 11.778], [4.444, 6.247, 17.219], [2.5, 8.381, 8.29], [2.096, 2.129, 6.625], [8.59, 2.023, 6.427], [3.534, 8.24, 11.22], [5.71, 4.23, 5.653], [5.738, 3.947, 8.917], [7.59, 4.125, 10.926], [6.284, 4.902, 11.586], [7.658, 1.228, 11.231], [1.937, 7.589, 19.222], [1.685, 7.072, 7.754], [0.053, 6.23, 6.016], [9.991, 10.393, 6.143], [1.025, 9.971, 6.368], [4.968, 3.45, 13.06], [6.66, 10.376, 8.604], [6.28, 5.552, 6.44], [3.852, 8.416, 7.408], [5.303, 1.534, 5.352], [3.381, 3.003, 6.2], [5.571, 2.79, 7.779], [1.128, 8.597, 5.54], [0.847, -0.134, 12.679], [5.718, 0.02, 5.799], [2.946, 6.941, 5.449], [0.425, 0.568, 15.039], [6.215, 6.009, 19.418], [6.137, 8.62, 21.627], [3.075, 1.955, 14.556], [0.968, -0.321, 19.8], [6.135, 3.373, 21.628], [8.33, 0.321, 17.196], [7.888, 3.047, 23.439], [7.887, 8.298, 23.44], [4.385, 4.487, 21.922], [4.323, 1.051, 16.768], [2.613, 9.82, 17.579], [9.644, 4.526, 18.88], [9.636, 8.621, 21.624], [0.894, 0.604, 23.387], [7.886, 9.736, 21.914], [-0.079, 9.233, 14.368], [2.087, 1.053, 16.23], [2.754, 0.452, 13.071], [9.639, 0.646, 21.433], [4.388, 0.604, 23.386], [2.633, 3.374, 21.629], [0.121, 6.276, 17.902], [2.698, 2.125, 11.99], [4.387, 9.735, 21.915], [9.594, 8.978, 18.578], [0.884, 3.045, 23.447], [7.778, -0.165, 19.747], [8.868, 4.803, 16.978], [6.136, 5.897, 21.437], [2.636, 7.151, 23.019], [7.823, 4.727, 19.722], [2.636, 1.898, 23.014], [2.555, 5.793, 19.332], [9.636, 1.9, 23.015], [3.778, 9.607, 12.06], [7.851, 8.762, 17.669], [0.882, 8.298, 23.441], [0.886, 4.485, 21.922], [9.637, 0.561, 19.129], [6.011, 9.735, 17.61], [2.639, 0.651, 21.427], [9.534, 2.555, 18.62], [0.927, 8.648, 17.97], [4.382, 3.045, 23.443], [4.291, 3.135, 18.02], [5.947, 0.601, 19.27], [9.639, 3.37, 21.628], [7.879, 0.608, 23.384], [5.862, 10.01, 14.793], [0.892, 5.857, 23.391], [0.885, 9.737, 21.914], [6.294, 2.387, 17.991], [2.641, 5.901, 21.434], [2.635, 8.625, 21.632], [9.636, 5.896, 21.437], [7.888, 5.856, 23.392], [7.262, 7.543, 19.076], [2.79, 0.584, 19.298], [6.134, 0.647, 21.428], [4.387, 8.294, 23.44], [6.137, 7.148, 23.019], [0.986, 4.58, 19.775], [4.383, 4.57, 19.737], [9.636, 7.153, 23.016], [3.271, 5.093, 17.445], [4.38, 9.913, 19.787], [6.134, 1.899, 23.012], [7.888, 4.486, 21.919], [4.386, 5.854, 23.396], [4.383, 1.902, 19.614], [2.487, 2.218, 17.999], [1.065, 4.269, 14.602], [7.066, 3.966, 16.471], [7.793, 2.392, 15.392], [6.974, 9.824, 13.448], [0.809, 3.014, 15.818], [5.883, 5.398, 17.41], [0.37, 8.129, 16.035], [4.456, 6.948, 18.705], [3.968, 3.462, 14.49], [8.009, 2.758, 11.667], [8.542, 9.734, 14.205], [8.353, 7.404, 16.282], [4.376, 7.285, 16.035], [2.741, 9.976, 14.886], [4.295, 9.331, 16.239], [9.804, 6.385, 16.337], [-0.024, 5.603, 14.906], [9.61, 1.749, 16.209], [0.468, 0.567, 17.54], [2.777, 4.728, 14.68], [5.028, 3.492, 15.88], [6.424, 1.008, 16.208]]}, "run_times": ["melt and quench of 2 cells with the learned potential PET-MAD, 64 runs (166 atoms): 2,093 to 8,731 s each on 4 vCPUs (AMD EPYC, Intel Xeon).", "r²SCAN relaxation, 128 runs (166 atoms): 123 to 1,197 s each on 16 vCPUs (AMD EPYC, Intel Xeon).", "HSE06 single point, 4 runs (166 atoms): 577 to 977 s each on 16 vCPUs (AMD EPYC, Intel Xeon)."]}